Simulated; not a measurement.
{"formula": "TiCo2Al3", "space_group": "P4/mmm", "property": "optical response and colour of a metal", "method": {"name": "r²SCAN", "program": "dft", "known_error": "In our tests on 21 metals, its reflectance near 633 nm missed the measured one by 4 percentage points in the median, but by 19 to 28 in copper, TiN and AuAl₂, and in an earlier test by 38 in VN."}, "notes": ["The spectrum is that of independent particles, without local fields or spin–orbit coupling. The free electrons' damping isn't calculated, but taken as 0.1 eV. The transitions between bands are smeared by 0.1 eV, and their lifetimes, which would smooth peaks and dips, are left out.", "A reflectance is a flat surface's at normal incidence, and the colour is that of its mirror reflection in daylight. They and ε are means over polarisations. The film is free-standing and has that mean ε, and the sunlight is AM1.5G. The sphere is far smaller than the wavelength, and a value for a range is a mean over photon energy.", "These are the figures of the magnetic order that is given, and can change much with that order. The plasma energy and colour can be far off if the moments are false. Its magnetic order, with its orbitals, has less symmetry than the structure, and so adds to any difference between polarisations. Domains, or warmth, would average that part out.", "The lowest plasmon is taken as the first energy at which ε₁ rises through zero with an ε₂ under 2, or under 5 if that zero is sharp. The strongest peak of energy loss can lie far higher. Over 8 eV ε₁ often grazes zero, so the plasmon can be many eV wide, and another zero could have counted. Its energy hasn't been tested against measurement.", "The remaining notes are on the crystal's structure and ground state.", "r²SCAN puts the magnetic metals Cr, Fe and Co too low in energy beside many of their compounds, so one that has been made can seem unstable, most of all where that element is among its competing phases.", "r²SCAN can give a metal moments that are too large, or that the real one lacks, and can choose the wrong order."], "caution": "The crystal's structure or ground state is in some doubt; see the notes after the results.", "values": {"unscreened_plasma_energy_of_free_electrons_eV": 3.37, "polarisation_of_plasmon_and_onset": "across c", "lowest_plasmon_eV": 18.32, "interband_onset_eV": null, "reflectance_percent": {"450 nm": 44, "550 nm": 46, "633 nm": 50, "650 nm": 51}, "permittivity_at_633_nm": {"ε1": 0.19, "ε2": 16}, "interband_ε2": {"0.5 eV": 62, "0.75 eV": 41, "1 eV": 31, "1.25 eV": 23, "1.5 eV": 21, "2 eV": 16, "3 eV": 12, "5 eV": 8.8}, "colour_CIELAB": {"L*": 74, "a*": 2, "b*": 3, "C*": 4}, "sunlight_absorbed_by_an_opaque_piece_percent": 46, "daylight_through_a_10_nm_film_percent": 31, "width_of_hyperbolic_range_eV": null, "absorption_of_a_small_sphere_in_water_um2_per_um3": {"400 to 700 nm": 17, "700 to 1350 nm": 6.4}, "mean_interband_ε2_from_800_to_2500_nm": 33}, "structure": {"cell": {"a": 2.837, "c": 9.638}, "sites": [["Ti", "1a", 0, 0, 0], ["Co", "2g", 0, 0, 0.352], ["Al", "1d", 0.5, 0.5, 0.5], ["Al", "2h", 0.5, 0.5, 0.2065]], "relaxed_in": "r²SCAN", "starting_structure": "a calculated one from the Alexandria database"}, "ground_state": {"method": "r²SCAN", "program": "dft", "energy_above_hull_meV_per_atom": 40, "magnetic_order": "antiferromagnetic"}, "notes_on_the_results": {"notes": ["The free electrons' plasma energy is 3.37 eV (3.6 across c and 2.9 along c). The plasmon is given for light polarised across c, where the crystal conducts best. That polarisation's ε₁ first rises through zero at 1.74 eV, but with an ε₂ of 17 that is too damped to count as a plasmon. The lowest zero that is sharp, or has little loss, is the plasmon at 18.32 eV.", "Up to 8 eV, the mean ε₂ of the transitions between bands has a local peak of 11 at 5.8 eV. For light polarised across c, the ε₂ of the transitions between bands is already over 1 at 0.3 eV, the lowest energy that is looked at, so no onset is given. A clear window, in which it stays under 1 just above the plasmon, is looked for only where the plasmon lies under 5 eV.", "At 633 nm, by axis, ε is 1.3 + 16i across c and −2.0 + 16i along c. Depending on the polarisation, it reflects 49% across c and 52% along c, a contrast of 3 points.", "Between 0.5 and 5 eV, a small sphere of it in water absorbs with its most prominent peak at 4.24 eV, where its cross-section for each volume is 47 μm² per μm³ and ε is 0.29 + 5.3i for the polarisation that absorbs most. The sphere's plasmon needs ε₁ near −3.5 and a small ε₂.", "From 1.27 eV to 2.28 eV, ε₁ is negative for one polarisation and positive for another, and that is the widest of several such stretches. But to count as hyperbolic it has to be larger in size than ε₂ in both, and no such range is 0.05 eV wide. Within that stretch it comes nearest at 1.72 eV, where ε is −0.18 + 17i across c and −2.2 + 18i along c.", "The order of its spins splits polarisations that the structure makes alike, so its contrast between polarisations and any hyperbolic range may owe something to that order, and aren't given as values.", "The remaining notes are on the crystal's structure and ground state.", "In its magnetic order, a distortion strains the crystal by up to 0.8%, which is averaged out in the structure that is given."]}, "run_times": {"this_property": ["r²SCAN single point with independent-particle optics (12 atoms, 800 k-points, 200-point k-mesh for the optics, 137 bands, k·p interpolation between the k-points, spin-polarised): 84 s on 16 vCPUs (AMD EPYC)."]}}